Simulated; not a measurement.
{"formula": "BaAu3Ge", "space_group": "P4/nmm", "property": "surface energy and work function", "of": {"face": "(1 0 0)", "terminations": ["BaAuGe, with 2 Au at 1.63 Å beneath it as cut", "2 Au, with BaAuGe at 1.63 Å beneath it as cut"]}, "method": {"name": "r²SCAN on a slab", "program": "dft", "known_error": "In our r²SCAN tests, work functions were 0.2 eV too low on average and up to 0.7 (37 faces of 16 crystals), and five elements' mean surface energies within 21% of measurement; compounds' are untested."}, "notes": ["The surface stress is rough: in our test on one face of a metal, it went from 0.8 to 1.9 N/m with the mesh and the thickness.", "The cut breaks 16.7 Ba–Au (3.41 to 3.59 Å), 11.1 Au–Au (2.92 to 3.27 Å), 5.6 Au–Ge (2.59 Å) and 5.6 Ba–Ge (3.63 Å) bonds per nm², for the two new faces together.", "The slab's two sides differ, so its energy and stress are their means, and any pair of numbers is in the order of the terminations.", "The slab is bare and stoichiometric. A learned potential (PET-OMat) chose its cut and starting positions, from which r²SCAN relaxed it, with its middle held. A reconstruction may have been missed, and no other thickness was tried.", "The values leave out spin–orbit coupling."], "values": {"mean_surface_energy_J_per_m2": 0.64, "work_function_eV": [2.99, 4.61], "mean_tensile_surface_stress_averaged_over_directions_N_per_m": 0.9, "outer_atoms_move_out_from_slab_middle_A": [{"Ba": -0.03, "Au": -0.07, "Ge": 0.09}, {"Au": -0.26}]}, "structure": {"origin_choice": 2, "cell": {"a": 6.538, "c": 5.498}, "sites": [["Ba", "2a", 0.75, 0.25, 0], ["Au", "2c", 0.25, 0.25, 0.1764], ["Au", "4e", 0, 0, 0.5], ["Ge", "2c", 0.25, 0.25, 0.7145]], "relaxed_in": "r²SCAN", "starting_structure": "a calculated one from the Materials Cloud three-dimensional crystals database, as copied in the data set Massive Atomic Diversity", "slab": {"atoms": 20, "thickness_A": 13.1, "surface_cell": {"a": 5.5, "b": 6.54, "gamma": 90.0}}}, "ground_state": {"method": "r²SCAN", "program": "dft", "energy_above_hull_meV_per_atom": 0, "magnetic_order": "none"}, "notes_on_the_results": {"notes": ["Another cut of this face gives 0.6 J/m².", "Another cut of this face gives 0.63 J/m²."]}, "run_times": {"this_property": ["The learned potential PET-OMat, first guess at the structure, which DFT may not use (10 atoms): 8 s on 4 vCPUs (AMD EPYC).", "The learned potential PET-OMat, screening and relaxations of candidate slabs, 3 runs (at most 112 atoms): from 66 s (1 face) to 4.8 min (12 faces) on 16 vCPUs (AMD EPYC), summing to 7.1 min.", "r²SCAN relaxation in a fixed cell, 6 runs (cell with vacuum): from 45 s (30 atoms, 36 k-points, 5 steps) to 1.9 min (40 atoms, 24 k-points, 5 steps) on 16 vCPUs (Intel Xeon), summing to 6.9 min.", "r²SCAN single point, 10 runs: from 12 s (10 atoms, 972 k-points) to 2.1 min (40 atoms, 45 k-points, cell with vacuum) on 16 vCPUs (Intel Xeon), summing to 11 min.", "Together these used 6.6 vCPU-hours.", "These runs were for 6 cuts of its faces together."]}}